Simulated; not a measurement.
{"formula": "LiTiMoO4", "space_group": "Cmcm", "property": "magnetic ground state among collinear orders", "method": {"name": "r²SCAN+U (U = 1.4 eV on Ti and 2.7 eV on Mo)", "program": "our DFT code", "known_error": "On oxides and halides with a U in our tests, it told rightly whether a magnet has a net moment or is an antiferromagnet in 158 of 184, missed measured ordered moments by 0.3 μB on average, and gave an order to 10 of 11 that really have none. Its competing phases and elements may have used any of our builds. Put on one zero, their energies agreed within 0.13 meV per atom in nine of ten, but about one magnetic run in fifty ended in another state."}, "notes": ["The moments are spins alone, and a site's is that within a sphere whose radius is about 0.4 of its atom's shortest bond. That holds only a third to three quarters of a 4d or 5d ion's spin.", "In r²SCAN+U, our DFT code puts Mo₂O₃, of which our lists have no measured sample, 0.2 eV per Mo below a mixture of Mo and MoO₂, with the metal at its fitted energy. VASP, whose U acts on other orbitals, puts it 0.1 eV above. So the energy of a reaction in which trivalent Mo changes its valence is unsure by a few tenths of an eV per Mo, which can bear on the energy above the hull.", "The gap in r²SCAN+U may be too narrow, but a U on Mo or W can also open a gap in a crystal that is really a metal."], "caution": "Some of these results are doubtful; see the notes after them.", "structure": {"cell": {"a": 5.828, "b": 8.914, "c": 6.231}, "sites": [["Li", "4c", 0, 0.3401, 0.25], ["Ti", "4c", 0, 0.6508, 0.25], ["Mo", "4a", 0, 0, 0], ["O", "8f", 0, 0.2358, 0.5155], ["O", "8g", 0.2444, 0.512, 0.25]], "relaxed_in": "r²SCAN+U (U = 1.4 eV on Ti and 2.7 eV on Mo)", "starting_structure": "a calculated one from the Alexandria database"}, "values": {"magnetic_order": "antiferromagnetic", "kind_of_order_is_decided_in_this_method": true, "net_moment_μB_per_formula_unit": 0.0, "site_moments_μB": {"Mo": [1.72, -1.72]}, "list_of_orders": [{"order": "the ground state's order (spins opposed in all of the Mo–Mo pairs at 3.19 Å and all at 5.28 Å)", "energy_meV_per_magnetic_atom": -69}, {"order": "spins opposed in all of the Mo–Mo pairs at 3.19 Å and half at 5.28 Å", "energy_meV_per_magnetic_atom": -68}, {"order": "spins opposed in all of the Mo–Mo pairs at 3.19 Å and none at 5.28 Å", "energy_meV_per_magnetic_atom": -66}, {"order": "spins opposed in half of the Mo–Mo pairs at 3.19 Å and all at 5.28 Å", "energy_meV_per_magnetic_atom": -36}, {"order": "parallel spins", "energy_meV_per_magnetic_atom": 0}]}, "ground_state": {"method": "r²SCAN+U", "program": "our DFT code", "energy_above_hull_meV_per_atom": 46}, "notes_on_the_results": {"notes": ["By their coarse meshes of k-points, the list's energies can be several meV off.", "Spins are opposed in all of the Mo–Mo pairs at 3.12 Å. The spins form alternating (011) layers, 2.6 Å apart.", "This is the lowest state found from ten collinear starts. The list's distances and energies, per Mo, are from rougher runs with fewer k-points, on the structure relaxed from parallel spins. With the two compared states relaxed and with the full k-points, this state lies 90 meV per Mo below parallel spins. The list leaves out further states, from −36 up.", "A run that starts from free atoms' orbitals, with high parallel spins, ends instead in a metal. That lies 17 meV per atom above the lowest state that a search of the orbitals finds, with both on a starting guess that a learned potential had relaxed and DFT hadn't.", "A U works against bonds between atoms of Mo or W, and favours moments in their place. In our tests the U stretched the Mo–Mo pairs of four halides 0.6 to 0.7 Å beyond their measured lengths, which r²SCAN alone missed by 0.2 to 0.3. It stretched two other crystals' by 0.2, and left several as they were. In this crystal, atoms of Mo or W have moments, and their polyhedra share edges or faces. Not all such neighbours really bond. But if these do, their moments, their couplings and the gap may be false, and a form with shorter bonds may be more stable. An oxide may also seem much more stable than it is: of 36 with such moments, the U lowered the energy above the hull in 28, and by over 100 meV per atom in 11."]}}